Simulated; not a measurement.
{"formula": "Mn3ZnC2", "space_group": "P6_3/mmc", "property": "orbital make-up of the electronic states", "method": {"name": "r²SCAN, with Löwdin's projections of the states", "program": "our DFT code", "known_error": "In our tests on 61 crystals, our DFT code and VASP agreed within 0.05 eV on a centre and 1 point on a share nine times in ten, but another choice of orbitals often changes a share by 10 to 60% of itself, and typically moves a centre by 0.1 eV, or by 0.3 for an early metal's d and 0.7 for a metal's p."}, "notes": ["Our DFT code projects the states on free atoms' orbitals, made orthogonal by Löwdin's method, and our own script averages over energy, so counts and shares are approximate.", "A shell's centre is the mean energy of the middle 80% of its filled states, over all its element's atoms, and its marks are the means around their 10% and 90% points. Its count includes its share of the bonds, so a formally empty shell has one too.", "In our tests against measurement (in arXiv:1505.05245 and arXiv:2007.11150), r²SCAN put the d states of Zn and Cd 1.6 to 3.2 eV too high.", "Energies are from the Fermi level, and states are counted down to −12 eV, or −17 for Zn 3d and C 2p. A shell may have gaps between its marks, so its centre is a mean and needn't be a level. Weight in a distant band can pull a mark far out, and the centre too.", "Densities of states are of both spins, and are converged to about 5%, except beside narrow peaks and in dips. Those at the Fermi level are averaged over about 0.1 eV, so beside a steep edge they take in its tail.", "The rest of the states lies in shells that aren't named, such as most elements' outer s, or in no orbital, as between the atoms. Most metals' empty p shells aren't projected on, so their neighbours' counts and shares take in part of that weight.", "The remaining notes are on the crystal's structure and ground state.", "r²SCAN can give a metal moments that are too large, or that the real one lacks, and can choose the wrong order."], "caution": "The crystal's structure or ground state is in some doubt; see the notes after the results.", "structure": {"cell": {"a": 2.892, "c": 17.348}, "sites": [["Mn", "2a", 0, 0, 0], ["Mn", "4f", "1/3", "2/3", 0.1287], ["Zn", "2b", 0, 0, 0.25], ["C", "4f", "1/3", "2/3", 0.5724]], "relaxed_in": "r²SCAN", "starting_structure": "a calculated one from the Open Quantum Materials Database"}, "values": {"filled_shells": {"Mn 3d": {"electrons_per_atom": 5.6, "centre_eV": -3.09, "lower_mark_eV": -5.9, "upper_mark_eV": -1.1}, "Zn 3d": {"electrons_per_atom": 10.0, "centre_eV": -7.34, "lower_mark_eV": -7.7, "upper_mark_eV": -6.9}, "C 2p": {"electrons_per_atom": 3.4, "centre_eV": -5.11, "lower_mark_eV": -7.1, "upper_mark_eV": -2.4}}, "states_at_the_fermi_level_per_eV_per_atom": 0.36, "mean_states_per_eV_per_atom_in_ranges_from_the_fermi_level": {"−1.5 to 0 eV": 0.41, "−0.3 to 0 eV": 0.37, "0 to 0.3 eV": 0.44, "0 to 1.5 eV": 0.54}, "shares_at_the_fermi_level_percent": {"Mn 3d": 73, "C 2p": 11, "the rest": 16}, "states_at_the_fermi_level_per_eV_per_atom_of_its_element": {"Mn 3d": 0.52, "Zn 3d": 0.01, "C 2p": 0.12}}, "ground_state": {"method": "r²SCAN", "program": "our DFT code", "energy_above_hull_meV_per_atom": 73, "magnetic_order": "ferromagnetic", "kind_of_order_is_decided_in_this_method": false}, "notes_on_the_results": {"notes": ["Within 1.5 eV of the Fermi level the density of states, per eV and atom and averaged over about 0.1 eV, is highest (0.82) at +1.30 eV. Within 1.5 eV of the Fermi level it is lowest (0.25) at −0.80 eV.", "The remaining notes are on the crystal's structure and ground state.", "The magnetic order is undecided, since the lowest states are too close to rank with confidence."]}, "run_times": {"this_property": ["Our DFT code, r²SCAN single point with density of states (12 atoms, 588 k-points, 2,704-point k-mesh for the density of states, spin-polarised): 28 s on 16 vCPUs (AMD EPYC)."]}}